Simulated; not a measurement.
{"title": "HBr replacing OH on (*Ge)₂(*GeH)Ge(OH), on Ge(100)-(2×1), with one OH and one H on each dimer, and every OH on the same side of the row, at site 2", "sort": "exchange of an end group", "process": "chemical etching, by neutral molecules or atoms in a vacuum, with no ions, light or solvent", "equation": "(*Ge)₂(*GeH)Ge(OH) + HBr(g) → (*Ge)₂(*GeH)GeBr + H₂O(g)", "notation": "A star marks an atom that is bound to the rest of the solid, a dot a dangling bond, and (g) one molecule or atom in the gas.", "surface": "Ge(100)-(2×1), with one OH and one H on each dimer, and every OH on the same side of the row.", "molecules": ["HBr, hydrogen bromide"], "series": [{"series": "A molecule breaks one of a surface atom's bonds (the proton's relay: none; the surface: Ge(100)-(2×1), with one OH and one H on each dimer, and every OH on the same side of the row; the site: 2; the bond: to OH; the atom's end groups: (OH); the atom's bonds to the solid: 3)", "what_changes": "the etchant", "here": "HBr"}, {"series": "A molecule breaks one of a surface atom's bonds (the etchant: HBr; the proton's relay: none; the atom's end groups: (OH); the atom's bonds to the solid: 3; the kind of bond: an end group's)", "what_changes": "the surface and its site", "here": "Ge(100)-(2×1), with one OH and one H on each dimer, and every OH on the same side of the row; site 2; (*Ge)₂(*GeH)Ge(OH); bond to OH"}], "method": {"slab": "The slab was cut from the bulk crystal, with 7 atomic layers and an H-capped back. The lowest 2 layers and their H are held. The best arrangements from annealing with the learned potential PET-MAD-S were at most 0.01 eV lower in DFT. For this record DFT relaxed all but the 32 held atoms of the slab's 84 (Ge₅₆H₂₄O₄), in a periodic cell of 11.31 by 11.31 Å at 90° (1.28 nm²) that is 27.5 Å high. The cell's sides and the held atoms' places were set beforehand, with our DFT code, another plane-wave PAW code.", "dft": "Plane-wave PAW DFT in VASP 6.6.1, with a cutoff of 500 eV, a 2×2 mesh of k-points shifted from Γ by 0.5 and 0.5 of a step, Gaussian smearing of 0.01 eV and a dipole correction. Each gas is one molecule in a box, at the same cutoff. The PAW datasets are VASP's Br_GW, Ge_GW, Ge_d, H_GW and O_GW_new, whose projectors are applied in real space on slabs. Of an element's two, the one with the d shell as valence is for its atoms in the bonds that the search named, those that leave, those bound to N, O or F before the step, and a gas's. Structures were converged on r²SCAN+rVV10's own forces, to 0.045 eV/Å unless a doubt says otherwise, by our optimiser, in which a learned potential only chooses the next point. Each energy is then a single point from a fresh start, with its total moment held at a whole number. Where a closed shell on a slab had orbitals that polarise easily, or a narrow gap, a start with opposed moments was tried too, and a triplet if that won, if the gap was narrow or, in r²SCAN+rVV10, if one atom had filled and empty levels close together. A molecule with a small gap was tried at other total moments. Other methods began from r²SCAN+rVV10's moments, and on a slab kept an open shell's total. The lowest state is given, and that search can miss a lower one. The values in HSE06-D3(BJ), rev-vdW-DF2 and RPBE are such single points on r²SCAN+rVV10's structures, and not those methods' own minima or saddles. RPBE has no dispersion term, so can put a state that dispersion binds, as it does a large adsorbed molecule, far too high. Short launches in RPBE start each run, seed its spins, and print the charges of r²SCAN+rVV10's orbitals, which they then hold still. Their energies and forces, of which VASP can warn, aren't used. HSE06's exact exchange is on VASP's coarser grid (PRECFOCK = Fast), which by an estimate puts about 1% of such cases off by 0.02 to 0.05 eV, or over 10% of a small value.", "search": "Paths were searched with the potential PET-MAD (PET-MAD-S 1.6, learned from r²SCAN without spin), with D3(BJ) added. From 1 choice of reacting atoms it relaxed 163 poses with the bonds half made, tried to climb from 13 of them to saddles, and drove the bonds from 16 other starts, and found 23 paths, repeats included. 2 of the lowest paths were then tried in DFT. The record gives one that runs downhill from the gas if there is one, and otherwise the lowest, preferring those without side reactions. Each saddle has a negative curvature in DFT, and was followed down on both sides. A lower path, or another reaction altogether, may exist. Any barrier between the gas and the path's start wasn't searched for in DFT. Beside those counts, a second search from 29 new starts, with another learned potential, offered DFT one further path. The path that is given came from it. The lowest product was also sought by a second search, from new starts. Adsorbed forms were then sought again, by 113 relaxations on PET-MAD, this time also keeping those in which a proton passes to a base. DFT relaxed 2 of the new forms, which gave the adsorbed complex.", "clusters": "A value “on a cluster” is the slab's in HSE06-D3(BJ), plus the named method's less HSE06-D3(BJ)'s on H11BrGe4O, which is cut from each structure around the reacting atoms, with H on its 8 cut bonds. A gas is its own cluster. Those runs are PySCF's, all-electron and scalar-relativistic (X2C), with density fitting and no counterpoise correction. The functionals are in x2c-TZVPPall with added diffuse functions, and the VV10 and rVV10 terms are evaluated on densities that were converged without them. CCSD(T) is on restricted Hartree–Fock orbitals in x2c-TZVPPall, with a frozen core, and without the empty natural orbitals that MP2 and HSE06 hardly fill. MP2 adds those orbitals and the step to x2c-QZVPPall with diffuse functions, without extrapolating. Whatever the cluster leaves out, such as most of a molecule's binding by dispersion, stays the hybrid's. As a test of the cut, the change from r²SCAN+rVV10 to HSE06-D3(BJ) in the reaction energy differs by 0.03 eV between cluster and slab, or 3% of that value. In six steps of deposition, ωB97M-V's values on a cluster lay a mean 0.07 eV (6%) from its values on the whole slab in our DFT code, mostly binding more, and 0.19 eV (25%) for one adsorption.", "zero_point_terms": "They are harmonic, from the vibrations of 9 atoms at and around the reacting bonds, with all the others held. DFT's are from central differences of 0.03 Å, which soften the turning of an X–H, so that a free H₂'s or HF's reads up to about 200i cm⁻¹. "}, "known_errors": ["Where 17 saddles from the same search were set against experiments, mostly for small molecules on silicon and metals, r²SCAN+rVV10's energy from the gas was off by 0.38 eV on average (70% of their mean size), and too low in 16. Against seven measured activation energies of eliminations from silanes, halodisilanes and germanes in the gas, r²SCAN+rVV10 with zero-point terms was off by 0.18 eV on average (8%), and missed our mark on the changes between like reactions (0.28 eV off, or about 100% of their mean size). On those molecules ωB97M-V (7%) and CCSD(T) (5%) met our marks. The highest step of one atom's removal didn't predict the measured activation energies of eight whole etches of Si and SiO₂, and missed our mark. Three of those, all by halogens or their atoms, had a stage for which no path to a stable product was found, and the other five were off by 0.8 eV on average (about 80%). These checks, and any counts of repeated searches, are from calculations in our DFT code, another code. The quickest 26 of 28 steps that were searched afresh in both codes had the same sort of outcome, though in one a search found only a part of the path. Their r²SCAN+rVV10 barriers and other energies differed by a mean 0.018 eV (under 2%), and by at most 0.05 eV but for two reaction energies (0.13 and 0.28 eV), whose searches probably found different products. The other 2 weren't compared.", "In a random 44 steps with a whole barrier, a harder search from another seed moved that by a mean 0.04 eV (3%), and lowered no highest saddle by over 0.05 eV, but in two it found only a barrier 0.3 or 0.5 eV (5 or 48%) higher. Of eight with a partial or stray path, it lowered one by 1.05 eV (75% of those barriers' mean). Of 11 with no barrier, it gave a saddle in one. ", "Energies are electronic ones, extrapolated to no smearing, with no zero-point, thermal or entropy terms and no spin–orbit coupling. They hold for this slab and coverage, and the slab's size wasn't varied for this case.", "A lower adsorbed form may still lie nearby. "], "doubts": ["Some of these results are doubtful; see the notes after them."], "reacting_bonds": {"mechanism_searched": "The reacting Ge atom gains Br, and the O atom from which it parts gains H.", "site_and_mechanism": "directly", "bonds_to_form": ["Ge49–Br85", "O73–H86"], "bonds_to_break": ["Br85–H86", "Ge49–O73"]}, "outcome": "One saddle was found on the path. The step's largest rise is from the path's end to the products apart.", "values": [{"quantity": "barrier, for a later part of the step", "definition": "The energy of the saddle less that of the adsorbed complex. The path itself starts 0.06 eV above the latter, and no barrier between those two was calculated. Each method takes its own largest such value, among the sound states that it calculated, so in RPBE it's from the path's start to the saddle.", "eV": {"r²SCAN+rVV10": 0.18, "CCSD(T) on a cluster": 0.25, "HSE06-D3(BJ)": 0.21, "rev-vdW-DF2": 0.14, "RPBE": -0.01, "ωB97M-V on a cluster": 0.24}, "agreement": "The slab's 3 methods with dispersion span 0.07 eV, or 39% of r²SCAN+rVV10's value.", "zero_point_term_to_add_eV": {"r²SCAN+rVV10": 0.01}}, {"quantity": "saddle's energy from the gas, for a later part of the step", "definition": "The energy of the saddle less that of the reactants apart. It's negative where the saddle lies below the gas's level.", "eV": {"r²SCAN+rVV10": -0.79, "CCSD(T) on a cluster": -0.54, "HSE06-D3(BJ)": -0.78, "rev-vdW-DF2": -0.87, "RPBE": -0.27, "ωB97M-V on a cluster": -0.67}, "agreement": "The slab's 3 methods with dispersion agree on the sign, and span 0.09 eV, or 11% of r²SCAN+rVV10's value. RPBE, without dispersion, has the same sign as r²SCAN+rVV10.", "zero_point_term_to_add_eV": {"r²SCAN+rVV10": 0.16}}, {"quantity": "reverse barrier, for a part of the step", "definition": "The energy of the saddle less that of the path's end.", "eV": {"r²SCAN+rVV10": 0.64, "CCSD(T) on a cluster": 0.83, "HSE06-D3(BJ)": 0.72, "rev-vdW-DF2": 0.54, "RPBE": 0.58, "ωB97M-V on a cluster": 0.74}, "agreement": "The slab's 3 methods with dispersion span 0.18 eV, or 28% of r²SCAN+rVV10's value.", "zero_point_term_to_add_eV": {"r²SCAN+rVV10": 0.0}}, {"quantity": "largest rise", "definition": "Each method's own largest rise from one state to a later one, between the reactants and the products, among the states that it calculated. In r²SCAN+rVV10 it's from the path's end to the products apart.", "eV": {"r²SCAN+rVV10": 0.62, "CCSD(T) on a cluster": 0.54, "HSE06-D3(BJ)": 0.57, "rev-vdW-DF2": 0.57, "RPBE": 0.1, "ωB97M-V on a cluster": 0.57}, "agreement": "The slab's 3 methods with dispersion span 0.05 eV, or 8% of r²SCAN+rVV10's value.", "zero_point_term_to_add_eV": {"r²SCAN+rVV10": -0.09}}, {"quantity": "adsorption energy", "definition": "The energy of the adsorbed complex less that of the reactants apart. It's negative where the gas binds, and includes a proton's move to a base. Only places near the reacting sites were searched.", "eV": {"r²SCAN+rVV10": -0.97, "CCSD(T) on a cluster": -0.79, "HSE06-D3(BJ)": -0.99, "rev-vdW-DF2": -1.01, "RPBE": -0.25, "ωB97M-V on a cluster": -0.92}, "agreement": "The slab's 3 methods with dispersion agree on the sign, and span 0.04 eV, or 4% of r²SCAN+rVV10's value. RPBE, without dispersion, has the same sign as r²SCAN+rVV10.", "zero_point_term_to_add_eV": {"r²SCAN+rVV10": 0.15}}, {"quantity": "reaction energy", "definition": "The energy of the products apart less that of the reactants apart. It's negative where the step releases energy. The surface after was relaxed from this path's end, and may not be in its lowest form.", "eV": {"r²SCAN+rVV10": -0.81, "CCSD(T) on a cluster": -0.83, "HSE06-D3(BJ)": -0.93, "rev-vdW-DF2": -0.84, "RPBE": -0.75, "ωB97M-V on a cluster": -0.84}, "agreement": "The slab's 3 methods with dispersion agree on the sign, and span 0.12 eV, or 15% of r²SCAN+rVV10's value. RPBE, without dispersion, has the same sign as r²SCAN+rVV10.", "zero_point_term_to_add_eV": {"r²SCAN+rVV10": 0.07}}, {"quantity": "reaction energy before anything leaves", "definition": "The energy of the path's end less that of the reactants apart.", "eV": {"r²SCAN+rVV10": -1.43, "CCSD(T) on a cluster": -1.37, "HSE06-D3(BJ)": -1.5, "rev-vdW-DF2": -1.41, "RPBE": -0.85, "ωB97M-V on a cluster": -1.41}, "agreement": "The slab's 3 methods with dispersion agree on the sign, and span 0.09 eV, or 6% of r²SCAN+rVV10's value. RPBE, without dispersion, has the same sign as r²SCAN+rVV10.", "zero_point_term_to_add_eV": {"r²SCAN+rVV10": 0.16}}, {"quantity": "desorption energy of what leaves", "definition": "The energy of the products apart less that of the path's end. It includes the surface's relaxation afterwards, and no barrier to it was searched for.", "eV": {"r²SCAN+rVV10": 0.62, "CCSD(T) on a cluster": 0.54, "HSE06-D3(BJ)": 0.57, "rev-vdW-DF2": 0.57, "RPBE": 0.1, "ωB97M-V on a cluster": 0.57}, "agreement": "The slab's 3 methods with dispersion agree on the sign, and span 0.05 eV, or 8% of r²SCAN+rVV10's value. RPBE, without dispersion, has the same sign as r²SCAN+rVV10.", "zero_point_term_to_add_eV": {"r²SCAN+rVV10": -0.09}}], "rate_constants": {"about": "log₁₀ of rates in s⁻¹ over one saddle at one site, by harmonic transition-state theory. Each takes its method's energies, and r²SCAN+rVV10's quantum vibrations of the atoms that the zero-point terms cover, with those under 50 cm⁻¹ raised to that. The spread is that of the methods with dispersion. It isn't the whole error, since tunnelling, other paths, anharmonic motion and the other atoms' entropy are left out. None is given where a barrier is too low for the theory, or from a molecule that the method binds by under 3kT. They haven't been checked against measurements, and aren't rates of growth or etching.", "tables": [{"of": "From the gas over the saddle. It's for a free site and an ideal gas at 1 Torr, and holds while adsorbed molecules mostly desorb again. None is given where they would mostly fill the site. That saddle is only a later part's, and an earlier one may lie higher.", "rates": [{"celsius": 600, "log10_per_second": {"r²SCAN+rVV10": null, "CCSD(T) on a cluster": 4.3, "HSE06-D3(BJ)": null, "rev-vdW-DF2": null, "RPBE": 2.7, "ωB97M-V on a cluster": null}}]}, {"of": "From the adsorbed complex over the saddle. The molecule can desorb instead, so this doesn't rank gases by how readily they react. That saddle is only a later part's, and an earlier one may lie higher. Another stretch of the step rises by more than this barrier, so the whole step can be slower.", "rates": [{"celsius": 25, "log10_per_second": {"r²SCAN+rVV10": 9.2, "CCSD(T) on a cluster": 8.1, "HSE06-D3(BJ)": 8.7, "rev-vdW-DF2": 9.9, "RPBE": null, "ωB97M-V on a cluster": 8.2}, "spread_in_decades": 1.8}, {"celsius": 250, "log10_per_second": {"r²SCAN+rVV10": 10.8, "CCSD(T) on a cluster": 10.2, "HSE06-D3(BJ)": 10.5, "rev-vdW-DF2": 11.2, "RPBE": null, "ωB97M-V on a cluster": 10.2}, "spread_in_decades": 1.0}, {"celsius": 600, "log10_per_second": {"r²SCAN+rVV10": 11.7, "CCSD(T) on a cluster": 11.3, "HSE06-D3(BJ)": 11.5, "rev-vdW-DF2": 11.9, "RPBE": null, "ωB97M-V on a cluster": 11.3}, "spread_in_decades": 0.6}]}, {"of": "Backwards from the path's end over the saddle. The molecule can desorb instead, so this doesn't rank gases by how readily they react. That saddle is only a later part's, and an earlier one may lie higher.", "rates": [{"celsius": 25, "log10_per_second": {"r²SCAN+rVV10": 1.2, "CCSD(T) on a cluster": -2.0, "HSE06-D3(BJ)": -0.2, "rev-vdW-DF2": 2.9, "RPBE": null, "ωB97M-V on a cluster": -0.5}, "spread_in_decades": 4.9}, {"celsius": 250, "log10_per_second": {"r²SCAN+rVV10": 5.8, "CCSD(T) on a cluster": 4.0, "HSE06-D3(BJ)": 5.0, "rev-vdW-DF2": 6.8, "RPBE": null, "ωB97M-V on a cluster": 4.8}, "spread_in_decades": 2.8}, {"celsius": 600, "log10_per_second": {"r²SCAN+rVV10": 8.2, "CCSD(T) on a cluster": 7.2, "HSE06-D3(BJ)": 7.8, "rev-vdW-DF2": 8.8, "RPBE": null, "ωB97M-V on a cluster": 7.7}, "spread_in_decades": 1.6}]}]}, "notes": ["In the adsorbed complex a proton is already shared or has passed to a base, and no other bond has changed. That is the lowest state found before the highest saddle.", "A separate search over sites and conformers found no product of this equation alone that lies more than 0.05 eV below this path's."], "states": {"about": "All of these are r²SCAN+rVV10's, unless a key names another method. An atom's number is its place in the cell, and a bonded neighbour is any atom within about 1.3 times the sum of the covalent radii, which at a saddle can be a mere contact. Energies count from the surface before the step, with any arriving gas far away. An imaginary wavenumber is from DFT's curvature along a direction that the optimiser's model gave, so its size is roughly a lower limit. Stiff vibrations are the harmonic ones above 1300 cm⁻¹, of the atoms around the reacting bonds alone. A slab's gap and edges are those of the whole thin slab at its k-points, surface states and underside included, so they aren't the material's own. Those points omit Γ, so they can overstate even the slab's gap, and serve only to compare states. Where a molecule has no bound empty level, its LUMO is a state of its box. The dipole is the whole cell's, and is positive where its positive end is on top. Bader's charges are left out where their basins were doubtful, and on a slab with covalent bonds between like atoms, where their signs can mislead. Hirshfeld's are on another scale, and are usually several times smaller. ", "in_order": [{"state": "the surface before the step", "is": "a minimum", "lengths_Å": {"Ge49–O73": 1.8}, "stiff_vibrations_per_cm": [2086, 3759], "bonded_neighbours_Å": {"Ge49": "O73 1.80, Ge42 2.44, Ge41 2.45, Ge52 2.52", "O73": "H74 0.97, Ge49 1.80"}, "hirshfeld_charges_e": {"Ge49": 0.17, "O73": -0.32}, "gap_eV": {"r²SCAN+rVV10": 1.4, "HSE06-D3(BJ)": 1.77}, "band_edges_from_the_vacuum_eV": {"r²SCAN+rVV10": {"highest_filled": -5.08, "lowest_empty": -3.68}, "HSE06-D3(BJ)": {"highest_filled": -5.31, "lowest_empty": -3.54}}, "dipole_e_Å": -0.15}, {"state": "the arriving gas", "is": "a molecule of HBr", "lengths_Å": {"Br85–H86": 1.42}, "stiff_vibrations_per_cm": [2650], "bonded_neighbours_Å": {"Br85": "H86 1.42", "H86": "Br85 1.42"}, "hirshfeld_charges_e": {"Br85": -0.09, "H86": 0.09}, "homo_lumo_gap_eV": {"r²SCAN+rVV10": 6.77, "HSE06-D3(BJ)": 7.31}}, {"state": "the adsorbed complex", "is": "a minimum off the path, the lowest that was found before the step's heavy atoms react, which may lie at another site", "energy_eV": -0.97, "lengths_Å": {"Br85–H86": 2.04, "H86–O73": 1.03, "Br85–H76": 2.38}, "stiff_vibrations_per_cm": [1500, 2099, 2666, 3184], "bonded_neighbours_Å": {"O73": "H74 1.00, H86 1.03, Ge49 1.97", "H76": "O75 0.98", "Br85": "none", "H86": "O73 1.03"}, "hirshfeld_charges_e": {"O73": -0.17, "H76": 0.09, "Br85": -0.27, "H86": 0.1}, "gap_eV": {"r²SCAN+rVV10": 1.39, "HSE06-D3(BJ)": 1.75}, "dipole_e_Å": -0.34}, {"state": "the path's start", "is": "a minimum", "energy_eV": -0.92, "lengths_Å": {"Ge49–Br85": 3.34, "O73–H86": 1.02, "Br85–H86": 2.08, "Ge49–O73": 1.96}, "stiff_vibrations_per_cm": [1488, 2130, 2809, 3070], "bonded_neighbours_Å": {"Ge49": "O73 1.96, Ge41 2.44, Ge42 2.46, Ge52 2.50", "O73": "H74 1.00, H86 1.02, Ge49 1.96", "Br85": "none", "H86": "O73 1.02"}, "hirshfeld_charges_e": {"Ge49": 0.17, "O73": -0.17, "Br85": -0.3, "H86": 0.1}, "gap_eV": {"r²SCAN+rVV10": 1.43, "HSE06-D3(BJ)": 1.79}, "dipole_e_Å": -0.46}, {"state": "the saddle", "is": "a saddle", "energy_eV": -0.79, "lengths_Å": {"Ge49–Br85": 2.61, "O73–H86": 0.97, "Br85–H86": 2.44, "Ge49–O73": 2.32}, "angles_deg": {"H86–Br85–Ge49": 65, "O73–Ge49–Br85": 75, "Br85–H86–O73": 116, "Ge49–O73–H86": 104}, "stiff_vibrations_per_cm": [1622, 2105, 3229, 3670], "bonded_neighbours_Å": {"Ge49": "O73 2.32, Ge42 2.48, Ge41 2.51, Ge52 2.53, Br85 2.61", "O73": "H86 0.97, H74 0.99, Ge49 2.32", "Br85": "Ge49 2.61", "H86": "O73 0.97"}, "hirshfeld_charges_e": {"Ge49": 0.16, "O73": -0.22, "Br85": -0.18, "H86": 0.14}, "gap_eV": {"r²SCAN+rVV10": 1.22, "HSE06-D3(BJ)": 1.59}, "dipole_e_Å": -0.19}, {"state": "the path's end", "is": "a minimum", "energy_eV": -1.43, "lengths_Å": {"Ge49–Br85": 2.39, "O73–H86": 0.97, "Br85–H86": 2.56, "Ge49–O73": 3.83}, "stiff_vibrations_per_cm": [1646, 2093, 3513, 3727], "bonded_neighbours_Å": {"Ge49": "Br85 2.39, Ge42 2.44, Ge41 2.45, Ge52 2.50", "O73": "H86 0.97, H74 0.98", "Br85": "Ge49 2.39", "H86": "O73 0.97"}, "hirshfeld_charges_e": {"Ge49": 0.09, "O73": -0.28, "Br85": -0.1, "H86": 0.11}, "gap_eV": {"r²SCAN+rVV10": 1.4, "HSE06-D3(BJ)": 1.76}, "dipole_e_Å": -0.22}, {"state": "the surface after the step", "is": "a minimum", "lengths_Å": {"Ge49–Br85": 2.36}, "stiff_vibrations_per_cm": [2098], "bonded_neighbours_Å": {"Ge49": "Br85 2.36, Ge42 2.44, Ge41 2.45, Ge52 2.51", "Br85": "Ge49 2.36"}, "hirshfeld_charges_e": {"Ge49": 0.09, "Br85": -0.12}, "gap_eV": {"r²SCAN+rVV10": 1.39, "HSE06-D3(BJ)": 1.76}, "band_edges_from_the_vacuum_eV": {"r²SCAN+rVV10": {"highest_filled": -5.35, "lowest_empty": -3.96}, "HSE06-D3(BJ)": {"highest_filled": -5.58, "lowest_empty": -3.82}}, "dipole_e_Å": -0.35}, {"state": "the leaving gas", "is": "a molecule of H₂O", "lengths_Å": {"O73–H86": 0.96}, "stiff_vibrations_per_cm": [1629, 3780, 3883], "bonded_neighbours_Å": {"O73": "H86 0.96, H74 0.96", "H86": "O73 0.96"}, "hirshfeld_charges_e": {"O73": -0.31, "H86": 0.15}, "homo_lumo_gap_eV": {"r²SCAN+rVV10": 7.2, "HSE06-D3(BJ)": 7.95}}]}, "structures": {"about": "Positions in Å of the reacting groups and the atoms that hold them, with the vacuum along +z. The minima and saddles are r²SCAN+rVV10's. The slab is periodic in its plane, so two bonded atoms may be printed a cell apart.", "the path's start": "Ge41 4.33 4.15 13.86; Ge42 7.14 7.06 14.13; Ge49 6.19 5.04 15.15; Ge52 7.97 3.29 15.31; O73 5.22 5.24 16.85; H74 4.62 4.46 17.04; Br85 7.95 5.92 17.84; H86 5.96 5.39 17.53", "the saddle": "Ge41 4.37 4.18 13.99; Ge42 7.12 7.03 14.10; Ge49 6.23 5.11 15.39; Ge52 7.97 3.28 15.32; O73 4.43 5.37 16.84; H74 3.91 4.54 16.99; Br85 7.28 5.94 17.63; H86 4.85 5.61 17.68", "the path's end": "Ge41 4.27 4.18 14.09; Ge42 7.16 7.01 13.97; Ge49 6.24 5.12 15.22; Ge52 7.99 3.33 15.28; O73 2.63 5.44 16.46; H74 2.54 4.52 16.79; Br85 5.91 5.88 17.45; H86 3.40 5.79 16.94"}, "notes_on_the_results": {"doubts": ["At the path's start Br85–H86 parted already. No saddle was located for that, and one may lie higher."]}, "run_times": ["search for the step's paths with the learned potential PET-MAD and D3(BJ) (86 atoms): 1,655 s on 16 vCPUs (AMD EPYC).", "starts for a second search with the learned potential PET-MAD and D3(BJ) (86 atoms): 366 s on 8 vCPUs (AMD EPYC).", "searches for saddles and their ends with a learned potential, and not DFT (86 atoms): 33 s on one shared H100.", "single points on a second search's paths with the learned potential PET-MAD and D3(BJ) (86 atoms): 41 s on 4 vCPUs (AMD EPYC).", "search for the lowest product with the learned potential PET-MAD and D3(BJ) (86 atoms): 231 s on 16 vCPUs (AMD EPYC).", "first guesses at the step's saddles with the learned potential PET-MAD and D3(BJ) (86 atoms): 189 s on 16 vCPUs (Intel Xeon).", "relaxations with a learned potential, and not DFT (83 atoms): 15 s on one shared H100.", "checks of the proposed structures with the learned potential PET-MAD and D3(BJ) (86 atoms): 28 s on 8 vCPUs (AMD EPYC).", "search for adsorbed complexes with the learned potential PET-MAD and D3(BJ) (86 atoms): 462 s on 16 vCPUs (AMD EPYC).", "single points of a molecule or a capped cluster in HSE06-D3(BJ), ωB97M-V, r²SCAN+rVV10, in a triple-zeta basis, in PySCF, 8 runs (2 to 17 atoms): 8 to 194 s each on 8 vCPUs (AMD EPYC).", "CCSD(T) of a molecule or a capped cluster in a triple-zeta basis, with MP2 in a quadruple-zeta one, in PySCF, 6 runs (14 to 17 atoms): 599 to 3,116 s each on 16 vCPUs (AMD EPYC, Intel Xeon).", "CCSD(T) of a molecule or a capped cluster in a triple-zeta basis, with MP2 in a quadruple-zeta one, in PySCF, 2 runs (2 to 3 atoms): 5 to 9 s each on 8 vCPUs (AMD EPYC)."]}